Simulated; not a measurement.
{"formula": "LiNdGe", "space_group": "P-62m", "property": "band gap", "method": {"name": "HSE06, without phonons or spin–orbit coupling", "program": "our DFT code", "known_error": "In our tests HSE06 closed several narrow gaps, of up to 0.3 eV, and an optical one of 0.75 eV. A zero can also be false where the real crystal has a lower symmetry."}, "notes": ["The remaining notes are on the crystal's structure and ground state.", "Nd is calculated as trivalent, with its 4f electrons held in the core, so their moment and levels are left out. Its PAW file is pslibrary's, regenerated with an added f projector that was set by agreement with VASP."], "caution": "The crystal's structure or ground state is in some doubt; see the notes after the results.", "values": {"band_gap_eV": 0.0}, "structure": {"cell": {"a": 7.316, "c": 4.353}, "sites": [["Li", "3f", 0.2326, 0, 0], ["Nd", "3g", 0.5822, 0, 0.5], ["Ge", "1b", 0, 0, 0.5], ["Ge", "2c", "1/3", "2/3", 0]], "relaxed_in": "r²SCAN", "starting_structure": "a calculated one from the Materials Project"}, "ground_state": {"method": "r²SCAN", "program": "our DFT code", "energy_above_hull_meV_per_atom": 0, "band_gap_eV": 0.0, "magnetic_order_without_4f_moments": "none"}, "notes_on_the_results": {"notes": ["The bands touch, cross or nearly do, so any gap is under 0.05 eV.", "The band edges aren't followed once the gap has closed, so how far the bands overlap or have crossed is unknown.", "The remaining notes are on the crystal's structure and ground state.", "The ground state's bands, in r²SCAN, touch or overlap only slightly, and that functional can close a real gap."]}, "run_times": {"this_property": ["Our DFT code, HSE06 single point with band energies (9 atoms, 96 k-points, bands at 6 k-points): 2.1 min on 16 vCPUs (AMD EPYC)."]}}